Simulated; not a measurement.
{"formula": "YNiIn", "space_group": "P-62m", "property": "surface energy and work function", "of": {"face": "(1 0 -1 0)", "termination": "Y, with Ni at 0.50 Å beneath it as cut"}, "method": {"name": "r²SCAN on a slab", "program": "dft", "known_error": "In our r²SCAN tests, work functions were 0.2 eV too low on average and up to 0.7 (37 faces of 16 crystals), and five elements' mean surface energies within 21% of measurement; compounds' are untested."}, "notes": ["The slab has no spin, so any moment that Ni would take up at the face is left out.", "The surface stress is rough: in our test on one face of a metal, it went from 0.8 to 1.9 N/m with the mesh and the thickness.", "The cut breaks 14.3 Y–In (3.12 Å), 14.3 Y–Ni (2.93 Å) and 7.1 Ni–In (2.82 Å) bonds per nm², for the two new faces together.", "The slab is bare and stoichiometric. A learned potential (PET-OMat) chose its cut and starting positions, from which r²SCAN relaxed it. A reconstruction may have been missed, and no other thickness was tried."], "caution": "The crystal's structure or ground state is in some doubt; see the notes after the results.", "values": {"surface_energy_J_per_m2": 1.49, "work_function_eV": 3.32, "tensile_surface_stress_averaged_over_directions_N_per_m": 0.6, "outer_atoms_move_out_from_slab_middle_A": {"Y": -0.24}}, "structure": {"cell": {"a": 7.432, "c": 3.766}, "sites": [["Y", "3f", 0.4113, 0, 0], ["Ni", "1a", 0, 0, 0], ["Ni", "2d", "1/3", "2/3", 0.5], ["In", "3g", 0.7468, 0, 0.5]], "relaxed_in": "r²SCAN", "starting_structure": "a calculated one from the Materials Project", "slab": {"atoms": 18, "thickness_A": 12.9, "surface_cell": {"a": 3.77, "b": 7.43, "gamma": 90.0}}}, "ground_state": {"method": "r²SCAN", "program": "dft", "energy_above_hull_meV_per_atom": 3, "magnetic_order": "none"}, "notes_on_the_results": {"notes": ["The remaining notes are on the crystal's structure and ground state.", "Learned potentials relaxed some other structures of this formula and put them higher, and DFT didn't calculate them, so one may still be lower."]}, "run_times": {"this_property": ["The learned potential PET-OMat, first guess at the structure, which DFT may not use (9 atoms): 8 s on 4 vCPUs (Intel Xeon).", "The learned potential PET-OMat, screening and relaxations of candidate slabs, 3 runs (at most 112 atoms): from 37 s (1 face) to 4.4 min (10 faces) on 16 vCPUs (AMD EPYC), summing to 5.9 min.", "r²SCAN relaxation in a fixed cell, 3 runs (cell with vacuum): from 22 s (27 atoms, 25 k-points, 5 steps) to 54 s (36 atoms, 25 k-points, 5 steps) on 16 vCPUs (AMD EPYC), summing to 1.7 min.", "r²SCAN single point, 3 runs (cell with vacuum): from 25 s (27 atoms, 64 k-points) to 83 s (36 atoms, 49 k-points) on 16 vCPUs (AMD EPYC), summing to 2.4 min.", "r²SCAN single point, 3 runs (9 atoms): from 31 s (1,152 k-points) to 2.1 min (1,320 k-points) on 4 vCPUs (AMD EPYC), summing to 4.5 min.", "Together these used 3.0 vCPU-hours.", "These runs were for 3 cuts of its faces together."]}}